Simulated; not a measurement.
{"formula": "CeFe4P12", "space_group": "Im-3", "property": "the elastic constants, and the bulk, shear and Young's moduli", "method": {"name": "small strains, starting from the crystal as relaxed in PBE+D3", "program": "our DFT code", "run_in": "PBE+D3", "as_run": ["Our DFT code strained the relaxed crystal, in PBE+D3."], "in_general": "The cell is strained slightly along each independent direction, its atoms are relaxed, and the elastic constants are read from the stresses, in the ground state's own method and magnetic order. The moduli are Hill's means for a dense polycrystal at 0 K. They say how a perfect crystal gives at first, and nothing of when it yields or breaks. Our DFT code, VASP or ABINIT gives the forces and stresses, and our own scripts fit the constants to them. Outside our DFT code they also relax the atoms, and they correct VASP's stress for its cutoff."}, "notes": ["Our DFT code strained the relaxed crystal, in PBE+D3."], "structure": {"cell": {"a": 7.698}, "sites": [["Ce", "2a", 0, 0, 0], ["Fe", "8c", 0.25, 0.25, 0.25], ["P", "24g", 0, 0.1518, 0.3511]], "relaxed_in": "PBE+D3", "starting_structure": "a calculated one from the Materials Project"}, "values": {"bulk_modulus_in_GPa": 175, "shear_modulus_in_GPa": 143, "Young's_modulus_in_GPa": 337}, "notes_on_the_results": {"notes": ["Elastic constants in GPa (atoms relaxed under strains of about 1%): C₁₁ = 382, C₁₂ = 71.6, C₄₄ = 135.", "A polycrystal, by Hill's mean: bulk modulus 175 GPa, shear modulus 143 GPa, Young's modulus 337 GPa, Poisson's ratio 0.18."]}, "run_times": {"this_calculation": ["Our DFT code, PBE+D3 relaxation in a fixed cell for the elastic constants, 2 runs (17 atoms, 10×10×10 k-mesh, 4 steps): 70 to 85 s each on 16 vCPUs (AMD EPYC)."]}}